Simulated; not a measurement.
{"formula": "Te2O3F2", "space_group": "P-1", "property": "point defect", "of": {"defect": "Cl on O's site", "site": ["O", "2i", 0.0104, 0.8726, 0.7044]}, "method": {"name": "HSE06 supercell at one k-point, with the atoms held where r²SCAN+rVV10 left them after a search in PBEsol, and corrected for its size", "program": "VASP 6.6.1, with our DFT code for the band gap and the permittivities, and pydefect 0.10.1 for the correction", "known_error": "Twenty donors' levels were 0.13 eV from measured ones on average, but the eight deeper than 0.1 eV were 0.3 off and the worst 1.2."}, "notes": ["Charges from +1 to −1 were calculated, in a supercell of 70 atoms whose images lie 9.9 Å apart. There, at one mean-value k-point, away from Γ, VASP relaxed 13 defect structures with PBEsol, and then, with r²SCAN+rVV10, the best at each charge that the defect held. A relaxation stops, often at its first step in the second functional, once it is predicted to gain under 4 meV more in the first or 8 meV in the second, and that gain is counted. One that runs out of steps may have up to 50 meV left. The size correction (after Kumagai and Oba) uses a static permittivity of 8 to 21 by axis. Of three sites it is on the one that is lowest at a charge of +1, by 0.36 and 0.81 eV in PBEsol. Its other charges were started only there, and on another site its levels may differ.", "Only the nearest neighbours are listed, so longer bonds may be left out.", "The remaining notes are on the crystal's structure and ground state.", "The gap in r²SCAN+rVV10 is typically 20 to 30% too narrow, by our tests."], "caution": "Some of these results are doubtful; see the notes after them.", "structure": {"cell": {"a": 5.073, "b": 6.225, "c": 6.821, "alpha": 98.32, "beta": 110.6, "gamma": 92.58}, "sites": [["Te", "2i", 0.1189, 0.4026, 0.2151], ["Te", "2i", 0.364, 0.0279, 0.7552], ["O", "2i", 0.0104, 0.8726, 0.7044], ["O", "2i", 0.14, 0.6838, 0.0665], ["O", "2i", 0.3874, 0.1504, 0.0699], ["F", "2i", 0.1762, 0.4606, 0.708], ["F", "2i", 0.3897, 0.8019, 0.5224]], "relaxed_in": "r²SCAN+rVV10", "starting_structure": "a calculated one from the Materials Project"}, "values": {"host_band_gap_eV": 4.66, "stable_charges": null, "transition_levels": [{"charges": "+1/-1", "above_valence_band_eV": null, "below_conduction_band_eV": null}]}, "ground_state": {"method": "r²SCAN+rVV10", "program": "our DFT code", "energy_above_hull_meV_per_atom": 0, "magnetic_order": "none"}, "notes_on_the_results": {"notes": ["VASP then ran HSE06 on three of the defect's structures and on the perfect cell, with the atoms held. Those are the states that were stable in r²SCAN or might become so, and the hybrid hasn't tested any other charge. The valence-band top is the perfect cell's highest level, moved by r²SCAN's step from its k-point to the true top, and the gap of 4.7 eV is HSE06's by our DFT code. These values leave out spin–orbit coupling, which narrows the ground state's gap by 0.06 eV.", "The study in r²SCAN has these doubts. At a charge of −1, but for the move of the conduction-band bottom to HSE06's, electrons are bound hardly more deeply than in the perfect crystal, if at all, and may lie on the host. So that charge isn't counted. Whether a charge more negative than +1 is stable isn't known, since that turns on an energy that this method can't give. The hybrid ran only on its structures, so a level beside a charge of −1 isn't settled here either.", "As the Fermi level rises through the gap, the defect's charge seems to go from +1 to −1. (+1/−1) isn't settled, and came out 3.56 eV above the valence-band top and 1.09 eV below the conduction-band bottom. It takes more than one electron at once (negative U), and there the charge 0 lies 0.15 eV higher.", "Counting from the valence-band top, the study from r²SCAN+rVV10's energies, in the same gap, has (+1/−1) at 3.49 eV. Not all of that study's levels are settled.", "At a charge of +1, it has 3 Te at 2.50 to 3.04 Å, 3 F at 2.87 Å and 2 O at 2.95 to 3.00 Å, where O had 3 Te at 1.89 to 3.21 Å, 2 F at 2.65 to 2.93 Å and 2 O at 2.82 to 2.95 Å, and lies 0.4 Å off the site. At a charge of −1, it has 2 Te at 2.43 to 2.93 Å, 3 F at 2.92 Å and 1 O at 2.95 Å, where O had 2 Te at 1.89 to 2.02 Å, 3 F at 2.65 to 3.11 Å and 1 O at 2.95 Å, and lies 0.3 Å off the site, and one Te atom has moved 1.0 Å away from the defect's site.", "HSE06 often makes so wide a gap too narrow, by a few tenths of an eV or, in the widest, by over 2 eV, so levels may lie further from one edge or both than is given, and one just inside the true gap may be missed."]}, "run_times": {"this_property": ["Our DFT code, r²SCAN single point (14 atoms, 48 k-points): 10 s on 4 vCPUs (AMD EPYC).", "Our DFT code, r²SCAN single point (14 atoms, 210 k-points): 9 s on 16 vCPUs (AMD EPYC).", "Our DFT code, r²SCAN single point with band energies, 2 runs (14 atoms): 8 s (112 k-points, bands at 4 k-points) and 11 s (48 k-points, bands at 179 k-points) on 16 vCPUs (AMD EPYC).", "Our DFT code, r²SCAN single point with band energies, 2 runs (14 atoms, 48 k-points): 11 s (bands at 15 k-points) and 12 s (bands at 38 k-points) on 4 vCPUs (AMD EPYC).", "Our DFT code, HSE06 single point with band energies (14 atoms, 36 k-points, bands at 6 k-points): 83 s on 16 vCPUs (AMD EPYC).", "Our DFT code, r²SCAN DFPT Γ-point phonons, permittivity and Born charges with their ground state (14 atoms, 48 k-points, further k-points of its own for the field's response): 34 s on 16 vCPUs (AMD EPYC).", "pydefect, finite-size charge corrections, 14 runs: 2 to 3 s each on 4 vCPUs, summing to 31 s.", "Its runs, timed or not, include those on the perfect crystal, and the semilocal search for the defect's structures."]}}